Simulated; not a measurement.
{"material": "amorphous Zn₆₈Sn₃₂ oxide", "family": "amorphous oxide semiconductors", "design": {"base": "Zn", "second": "Sn", "second_percent": 32, "third": null, "third_percent": 0, "fourth": null, "fourth_percent": 0}, "nominal_atomic_percent": {"O": 56.9, "Sn": 13.79, "Zn": 29.31}, "method": "One cell of this glass, which learned potentials quenched from the melt and DFT then relaxed. One cell's values scatter about the glass's. Springs kept the hot anions from pairing. So fast a quench leaves more disorder than a real glass has, and the composition may really crystallise or unmix. VASP then calculated the cells in r²SCAN+rVV10 at one k-point, without spin. A cell counts as relaxed if no force is over 0.15 eV/Å. A learned potential proposes how the ions follow a strain or a field, and directions in which it slides are pinned. That can leave one cell's modulus a fifth too high. The moduli are Voigt's averages, an upper bound. Neighbours are counted within 1.32 times the cation's usual distance to its three nearest anions, and their means are over the cations. The mean bond length averages each kind of bond's median. The formation energy is from the elements' crystals and molecules, whose runs had their own cutoff and k-meshes, with no correction. The electrons' responses are plain r²SCAN's. The spectrum is of independent electrons on a finer mesh, with the empty bands raised by HSE06's shift. Tauc's line is fitted where α is 30,000 to 200,000 per cm, and no gap is given where it ends well below the cells' lowest transitions. The index is at 633 nm, from ε∞ in a finite field, with that spectrum's dispersion.", "check_against_measurements": {"summary": "Against measurements on dense films and bulk glasses of oxides and oxynitrides, this method's mean error, and its root-mean-square error in a change, were: density 1% low and 5% (45 cases); Young's modulus 18% low and 21% (29 cases); index 1% high and 3% (34 cases); dielectric constant κ 3% low and 37% (76 cases); Tauc gap 13% low and 23% (31 cases, and 1 with no value). Over amorphous materials of all sorts, they were 1% high and 2% for 50 bond lengths, and 1% high and 13% for 53 coordination numbers. No formation energy or thermal conductivity was compared.", "properties": {"density": {"bar": "met", "least_change_taken_as_resolved": "12%"}, "Young's modulus": {"bar": "missed, with an error in a change of 21% (23% among films), against a bar of 11% and 64% for predicting no change", "least_change_taken_as_resolved": "26%"}, "refractive index": {"bar": "missed, with an error in a change of 4.1% among films, against a bar of 3.5% and 19% for predicting no change", "least_change_taken_as_resolved": "7%"}, "dielectric constant κ": {"bar": "missed, with an error in a change of 37% (45% among films), against a bar of 15% and 90% for predicting no change", "least_change_taken_as_resolved": "57%"}, "mean bond length": {"bar": "missed, with an error in a change of 2.7% among films, against a bar of 2% and 22% for predicting no change", "least_change_taken_as_resolved": "4%"}, "mean coordination number": {"bar": "missed, with an error in a change of 13% (15% among films), against a bar of 10% and 69% for predicting no change", "least_change_taken_as_resolved": "17%"}}}, "atoms_in_the_cell": {"O": 58, "Sn": 14, "Zn": 30}, "density_g_per_cm3": 6.219, "youngs_modulus_gpa": 121.418, "mean_coordination": 4.818, "mean_bond_length_angstrom": 2.021, "formation_energy_ev_per_atom": -1.673, "bulk_modulus_gpa": 131.539, "shear_modulus_gpa": 45.098, "failures": [], "structure_from_the_learned_potential": {"cubic_cell_side_angstrom": 10.686, "positions_angstrom": {"O": [[5.684, 4.84, 10.044], [8.685, 10.466, 4.1], [4.519, 6.076, 5.377], [0.358, 2.306, 4.074], [6.794, 8.204, 4.735], [8.295, 7.284, 8.008], [7.311, 6.254, 2.318], [8.45, 0.892, 0.968], [3.402, 4.388, 0.836], [4.201, 9.913, 0.246], [9.548, 8.455, 2.253], [2.991, 8.939, 8.081], [8.412, 9.174, 10.085], [5.061, 3.038, 5.6], [0.581, 10.574, 2.668], [5.507, 2.174, 0.647], [9.67, 7.781, 5.287], [1.7, 3.842, 9.374], [3.163, 6.205, 8.411], [10.194, 4.458, 6.483], [8.226, 10.152, 6.958], [0.023, 0.966, 9.977], [1.367, 8.072, 3.449], [6.065, 1.114, 3.114], [2.521, 3.832, 6.363], [4.543, 7.442, 2.853], [2.761, 0.967, 8.073], [6.31, 7.414, 10.54], [2.39, 5.162, 3.568], [10.666, 9.09, 8.062], [5.746, 0.13, 5.6], [2.674, 1.159, 5.331], [5.695, 7.362, 7.504], [3.464, 2.661, 3.314], [3.536, 8.89, 5.563], [9.753, 3.623, 9.386], [10.162, 5.549, 3.659], [10.588, 1.844, 7.195], [9.116, 6.292, 0.095], [5.419, 4.561, 3.375], [0.758, 8.781, 10.577], [1.775, 6.703, 6.219], [5.337, 2.075, 8.222], [7.728, 3.68, 0.502], [0.174, 3.502, 1.173], [3.596, 10.537, 3.123], [2.338, 1.293, 1.203], [0.48, 6.447, 8.957], [7.297, 5.477, 5.343], [7.93, 2.215, 6.082], [0.889, 6.087, 1.169], [6.496, 9.307, 2.059], [0.657, 9.949, 5.673], [8.298, 3.062, 3.405], [5.913, 10.147, 8.527], [3.405, 7.192, 0.384], [7.34, 4.203, 8.115], [7.908, 1.696, 8.776]], "Sn": [[9.007, 3.208, 7.579], [4.995, 8.295, 1.056], [6.045, 6.458, 3.964], [0.154, 4.984, 10.363], [10.361, 9.259, 3.946], [3.811, 7.331, 6.851], [6.442, 2.997, 9.646], [3.749, 4.282, 4.674], [6.677, 10.058, 3.944], [2.476, 10.282, 6.558], [6.725, 0.775, 7.244], [9.751, 7.881, 9.373], [7.194, 5.666, 0.391], [1.996, 1.195, 3.29]], "Zn": [[9.556, 2.366, 0.299], [0.801, 7.956, 1.58], [9.222, 5.725, 5.337], [4.122, 10.448, 9.079], [9.083, 1.636, 4.457], [6.883, 3.534, 4.796], [4.478, 0.682, 1.502], [1.119, 2.028, 8.794], [7.284, 2.134, 1.936], [4.731, 3.501, 1.878], [1.162, 6.326, 4.385], [0.422, 7.939, 6.652], [10.168, 3.755, 2.97], [8.879, 0.287, 9.704], [3.887, 5.473, 9.984], [2.743, 5.914, 1.847], [2.091, 3.049, 0.563], [10.044, 10.662, 7.094], [9.253, 6.558, 2.324], [1.627, 5.188, 7.625], [6.828, 5.85, 7.351], [8.277, 9.647, 1.324], [4.617, 1.367, 4.508], [3.798, 2.53, 7.155], [1.0, 10.63, 0.601], [3.224, 8.726, 3.675], [2.195, 7.809, 9.551], [6.71, 8.437, 8.855], [0.85, 2.977, 5.816], [8.003, 8.33, 6.327]]}}, "structure_relaxed_by_dft": {"cubic_cell_side_angstrom": 10.672, "positions_angstrom": {"O": [[5.669, 4.83, 10.039], [8.667, 10.45, 4.093], [4.514, 6.07, 5.365], [0.357, 2.297, 4.063], [6.785, 8.192, 4.722], [8.294, 7.264, 7.993], [7.296, 6.24, 2.312], [8.439, 0.883, 0.968], [3.404, 4.383, 0.844], [4.181, 9.897, 0.249], [9.537, 8.436, 2.244], [2.983, 8.921, 8.069], [8.391, 9.155, 10.067], [5.059, 3.032, 5.6], [0.575, 10.565, 2.66], [5.5, 2.161, 0.643], [9.651, 7.78, 5.278], [1.707, 3.838, 9.359], [3.158, 6.175, 8.378], [10.204, 4.47, 6.495], [8.209, 10.142, 6.957], [0.015, 0.962, 9.958], [1.364, 8.065, 3.436], [6.065, 1.126, 3.122], [2.517, 3.831, 6.351], [4.536, 7.418, 2.846], [2.757, 0.965, 8.064], [6.302, 7.405, 10.53], [2.394, 5.159, 3.564], [10.652, 9.086, 8.048], [5.733, 0.125, 5.601], [2.662, 1.16, 5.323], [5.692, 7.364, 7.488], [3.459, 2.66, 3.307], [3.544, 8.882, 5.554], [9.737, 3.622, 9.378], [10.145, 5.539, 3.662], [10.572, 1.847, 7.181], [9.104, 6.278, 0.092], [5.419, 4.548, 3.374], [0.748, 8.771, 10.554], [1.773, 6.705, 6.197], [5.322, 2.086, 8.217], [7.722, 3.669, 0.506], [0.182, 3.494, 1.172], [3.6, 10.516, 3.125], [2.34, 1.277, 1.197], [0.494, 6.447, 8.95], [7.292, 5.47, 5.343], [7.925, 2.212, 6.075], [0.888, 6.075, 1.174], [6.473, 9.297, 2.057], [0.652, 9.934, 5.655], [8.294, 3.066, 3.401], [5.9, 10.148, 8.535], [3.394, 7.18, 0.377], [7.332, 4.205, 8.111], [7.895, 1.697, 8.766]], "Sn": [[8.998, 3.211, 7.57], [4.98, 8.282, 1.052], [6.042, 6.445, 3.96], [0.163, 4.976, 10.348], [10.341, 9.247, 3.932], [3.807, 7.317, 6.84], [6.434, 2.99, 9.639], [3.749, 4.274, 4.67], [6.663, 10.046, 3.94], [2.471, 10.264, 6.545], [6.71, 0.781, 7.24], [9.741, 7.874, 9.356], [7.187, 5.656, 0.387], [1.998, 1.19, 3.281]], "Zn": [[9.542, 2.362, 0.309], [0.811, 7.944, 1.569], [9.216, 5.735, 5.348], [4.098, 10.441, 9.074], [9.081, 1.633, 4.45], [6.88, 3.526, 4.793], [4.476, 0.678, 1.497], [1.12, 2.02, 8.779], [7.282, 2.134, 1.94], [4.736, 3.485, 1.877], [1.155, 6.316, 4.372], [0.422, 7.939, 6.63], [10.157, 3.752, 2.964], [8.86, 0.284, 9.687], [3.862, 5.443, 9.955], [2.746, 5.915, 1.85], [2.101, 3.037, 0.573], [10.027, 10.656, 7.077], [9.24, 6.539, 2.317], [1.588, 5.185, 7.59], [6.825, 5.849, 7.342], [8.259, 9.625, 1.322], [4.613, 1.366, 4.508], [3.784, 2.538, 7.156], [0.982, 10.615, 0.602], [3.223, 8.699, 3.668], [2.191, 7.79, 9.533], [6.7, 8.433, 8.849], [0.858, 2.965, 5.802], [7.976, 8.323, 6.321]]}}, "run_times": ["melt and quench on the learned potential PET-MAD-S 1.6 (with VASP's single points, to correct its pressure), 6 runs (100 to 102 atoms): 2,672 to 4,658 s each on 16 vCPUs (AMD EPYC).", "r²SCAN+rVV10 relaxation in VASP, 6 runs (100 to 102 atoms): 658 to 2,275 s each on 16 vCPUs (AMD EPYC, Intel Xeon).", "r²SCAN response to a field in VASP, 4 runs (100 to 102 atoms): 1,503 to 3,755 s each on 16 vCPUs (AMD EPYC, Intel Xeon).", "r²SCAN+rVV10 force constants in VASP, 4 runs (100 to 102 atoms): 1,561 to 2,780 s each on 16 vCPUs (AMD EPYC, Intel Xeon).", "r²SCAN+rVV10 elastic constants in VASP, 6 runs (100 to 102 atoms): 2,212 to 3,782 s each on 16 vCPUs (AMD EPYC, Intel Xeon).", "HSE06 levels in VASP, 4 runs (100 to 102 atoms): 199 to 347 s each on 16 vCPUs (AMD EPYC, Intel Xeon).", "r²SCAN optical spectrum in VASP, 4 runs (100 to 102 atoms): 1,325 to 2,244 s each on 16 vCPUs (AMD EPYC, Intel Xeon)."]}